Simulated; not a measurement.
{"formula": "LaAg3Al", "space_group": "I4mm", "property": "orbital make-up of the electronic states", "method": {"name": "r²SCAN, with Löwdin's projections of the states", "program": "our DFT code", "known_error": "In our tests on 61 crystals, our DFT code and VASP agreed within 0.05 eV on a centre and 1 point on a share nine times in ten, but another choice of orbitals often changes a share by 10 to 60% of itself, and typically moves a centre by 0.1 eV, or by 0.3 for an early metal's d and 0.7 for a metal's p."}, "notes": ["Our DFT code projects the states on free atoms' orbitals, made orthogonal by Löwdin's method, and our own script averages over energy, so counts and shares are approximate.", "A shell's centre is the mean energy of the middle 80% of its filled states, over all its element's atoms, and its marks are the means around their 10% and 90% points. Its count includes its share of the bonds, so a formally empty shell has one too.", "Energies are from the Fermi level, and states are counted down to −12 eV, or −17 for La 5d and Al 3p. A shell may have gaps between its marks, so its centre is a mean and needn't be a level. Weight in a distant band can pull a mark far out, and the centre too.", "Densities of states are of both spins, and are converged to about 5%, except beside narrow peaks and in dips. Those at the Fermi level are averaged over about 0.1 eV, so beside a steep edge they take in its tail.", "The rest of the states lies in shells that aren't named, such as most elements' outer s, or in no orbital, as between the atoms. Most metals' empty p shells aren't projected on, so their neighbours' counts and shares take in part of that weight.", "The d shell of La is wide enough to take in part of the neighbours' states, so its weight in the filled states and at the Fermi level can be too high.", "The f shell of La is empty in the free atom, so its count is mixed in from other states, and its weight in the filled states and at the Fermi level depends much on the projection."], "values": {"filled_shells": {"La 5d": {"electrons_per_atom": 2.1, "centre_eV": -2.12, "lower_mark_eV": -5.8, "upper_mark_eV": -0.2}, "La 4f": {"electrons_per_atom": 0.1, "centre_eV": -1.63, "lower_mark_eV": -5.3, "upper_mark_eV": -0.1}, "Ag 4d": {"electrons_per_atom": 9.8, "centre_eV": -5.16, "lower_mark_eV": -6.0, "upper_mark_eV": -4.1}, "Al 3p": {"electrons_per_atom": 2.5, "centre_eV": -2.46, "lower_mark_eV": -5.6, "upper_mark_eV": -0.3}}, "states_at_the_fermi_level_per_eV_per_atom": 0.69, "mean_states_per_eV_per_atom_in_ranges_from_the_fermi_level": {"−1.5 to 0 eV": 0.45, "−0.3 to 0 eV": 0.61, "0 to 0.3 eV": 0.8, "0 to 1.5 eV": 0.6}, "shares_at_the_fermi_level_percent": {"La 5d": 37, "Al 3p": 26, "Ag 4d": 6, "La 4f": 4, "the rest": 27}, "states_at_the_fermi_level_per_eV_per_atom_of_its_element": {"La 5d": 1.27, "La 4f": 0.13, "Ag 4d": 0.068, "Al 3p": 0.9}}, "structure": {"cell": {"a": 4.37, "c": 11.489}, "sites": [["La", "2a", 0, 0, 0], ["Ag", "2a", 0, 0, 0.3957], ["Ag", "4b", 0, 0.5, 0.2416], ["Al", "2a", 0, 0, 0.6191]], "relaxed_in": "r²SCAN", "starting_structure": "a calculated one from the Alexandria database"}, "ground_state": {"method": "r²SCAN", "program": "our DFT code", "energy_above_hull_meV_per_atom": 86, "magnetic_order": "none"}, "notes_on_the_results": {"notes": ["Within 1.5 eV of the Fermi level the density of states, per eV and atom and averaged over about 0.1 eV, is highest (0.91) at +0.30 eV. It stays above half of that from −0.33 to +1.18 eV. Within 1.5 eV of the Fermi level it is lowest (0.22) at −1.45 eV."]}, "run_times": {"this_property": ["Our DFT code, r²SCAN single point with density of states (5 atoms, 9×9×9 k-mesh, 16×16×16 k-mesh for the density of states): 49 s on 4 vCPUs (AMD EPYC)."]}}